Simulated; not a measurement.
{"formula": "Cu2SbSe3", "space_group": "C2/m", "property": "Bader charges", "method": {"name": "r²SCAN+rVV10, with Bader's analysis of the density", "program": "our DFT code", "known_error": "In our tests on over 100 crystals, our DFT code's and VASP's mean charges of an element differed by 0.01 e in the median, and by about 0.3 e at most, in perchlorates, where our DFT code's match a calculation with all the electrons."}, "notes": ["Sites are numbered by element in the order of the structure's list, and are given only where an element's atoms differ by 0.05 e or more.", "A Bader charge is not an oxidation state: in a salt it's usually smaller, and in an alloy it also counts how the atoms share the space.", "Our own script averages the atoms' charges, and gives any maximum of the density on a bond between two like atoms of a non-metal or metalloid to those atoms.", "Electrons between the atoms, as in an electride, count as an atom's unless the density has a maximum there.", "The values leave out spin–orbit coupling."], "values": {"mean_charges_e": {"Cu": 0.41, "Sb": 0.99, "Se": -0.6}, "charges_of_unlike_sites_e": {"Se1": -0.57, "Se2": -0.64, "Se3": -0.59}, "mean_basin_volumes_Å3": {"Cu": 13.6, "Sb": 22.4, "Se": 29.3}}, "structure": {"cell": {"a": 21.243, "b": 3.931, "c": 6.81, "beta": 104.59}, "sites": [["Cu", "4i", 0.0445, 0, 0.1566], ["Cu", "4i", 0.2828, 0, 0.598], ["Sb", "4i", 0.3569, 0, 1.0144], ["Se", "4i", 0.0611, 0, 0.7845], ["Se", "4i", 0.246, 0, 0.232], ["Se", "4i", 0.4033, 0, 0.6811]], "relaxed_in": "r²SCAN+rVV10", "starting_structure": "a calculated one from the Alexandria database"}, "ground_state": {"method": "r²SCAN+rVV10", "program": "our DFT code", "energy_above_hull_meV_per_atom": 91, "magnetic_order": "none"}, "run_times": {"this_property": ["Our DFT code, r²SCAN+rVV10 single point with Bader charges (12 atoms, 405 k-points): 33 s on 16 vCPUs (Intel Xeon)."]}}